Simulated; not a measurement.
{"formula": "SrRh2Zn5", "space_group": "Immm", "property": "plasma frequency and Fermi velocity", "method": {"name": "r²SCAN", "program": "The DFT code and BoltzTraP2 26.3.1", "known_error": "In our tests on 28 metals, its plasma frequencies missed the measured ones by 13% in the median and were mostly too high, most of all in the magnets Fe and FeSn, at 1.7 and 2.6 times the measured."}, "notes": ["BoltzTraP2 interpolated the bands from 1976 irreducible k-points. The sums over the Fermi surface are at 300 K, without spin–orbit coupling. The plasma frequency is Drude's, unscreened. All electrons are taken to have one mean free path λ, which isn't calculated. Correlations that make electrons heavier are left out."], "values": {"plasma_frequency_eV": 4.7, "rms_fermi_velocity_1e5_m_per_s": 6.54, "resistivity_times_mean_free_path_1e-16_ohm_m2": 15.7, "lowest_plasma_frequency_eV": 4.22, "highest_plasma_frequency_eV": 5.07, "resistivity_times_mean_free_path_along_best_axis_1e-16_ohm_m2": 13.5, "resistivity_times_mean_free_path_along_worst_axis_1e-16_ohm_m2": 18.7}, "structure": {"cell": {"a": 4.094, "b": 7.286, "c": 9.991}, "sites": [["Sr", "2a", 0, 0, 0], ["Rh", "4j", 0.5, 0, 0.258], ["Zn", "2d", 0.5, 0, 0.5], ["Zn", "8l", 0, 0.1814, 0.332]], "relaxed_in": "r²SCAN", "starting_structure": "a calculated one from the Alexandria database"}, "ground_state": {"method": "r²SCAN", "program": "dft", "energy_above_hull_meV_per_atom": 73, "magnetic_order": "none"}, "notes_on_the_results": {"notes": ["The plasma frequency is 5.07 eV along a, 4.77 along b and 4.22 along c, with a root mean square of 4.70. On their own k-mesh, these sums have 0.37 states per eV and atom at the Fermi level.", "The resistivity times λ is 13.5 × 10⁻¹⁶ Ω m² along a, 15.9 along b and 18.7 along c, with a harmonic mean of 15.7."]}, "run_times": {"this_property": ["r²SCAN single point with band energies (8 atoms, 288 k-points, bands at 98 k-points): 23 s on 4 vCPUs (Intel Xeon).", "r²SCAN single point with band energies, 6 runs (8 atoms, 288 k-points): from 11 s (bands at 244 k-points) to 32 s (bands at 1,976 k-points) on 16 vCPUs (AMD EPYC), summing to 98 s.", "BoltzTraP2, band interpolation and Boltzmann transport, 4 runs (8 atoms, 5 bands): from 7 s (98 irreducible k-points) to 29 s (1,976 irreducible k-points) on 4 vCPUs (Intel Xeon), summing to 54 s.", "Together these used 31 vCPU-minutes."]}}